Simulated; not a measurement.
{"formula": "LaScCo10", "space_group": "Pmmm", "property": "plasma frequency and Fermi velocity", "method": {"name": "r²SCAN", "program": "The DFT code and BoltzTraP2 26.3.1", "known_error": "In our tests on 28 metals, its plasma frequencies missed the measured ones by 13% in the median and were mostly too high, most of all in the magnets Fe and FeSn, at 1.7 and 2.6 times the measured."}, "notes": ["BoltzTraP2 interpolated the bands from 540 irreducible k-points. The sums over the Fermi surface are at 300 K, without spin–orbit coupling. The plasma frequency is Drude's, unscreened. All electrons are taken to have one mean free path λ, which isn't calculated. Correlations that make electrons heavier are left out.", "These are the figures of the magnetic order that is given, and can change much with that order.", "The remaining notes are on the crystal's structure and ground state.", "r²SCAN puts the magnetic metals Cr, Fe and Co too low in energy beside many of their compounds, so one that has been made can seem unstable, most of all where that element is among its competing phases.", "r²SCAN can give a metal moments that are too large, or that the real one lacks, and can choose the wrong order."], "values": {"plasma_frequency_eV": 3.45, "rms_fermi_velocity_1e5_m_per_s": 2.85, "resistivity_times_mean_free_path_1e-16_ohm_m2": 17.2, "lowest_plasma_frequency_eV": 2.82, "highest_plasma_frequency_eV": 4.05, "resistivity_times_mean_free_path_along_best_axis_1e-16_ohm_m2": 14.2, "resistivity_times_mean_free_path_along_worst_axis_1e-16_ohm_m2": 24.5, "spin_polarisation_of_current_percent": 67}, "structure": {"cell": {"a": 3.966, "b": 4.82, "c": 8.707}, "sites": [["La", "1a", 0, 0, 0], ["Sc", "1g", 0, 0.5, 0.5], ["Co", "1d", 0.5, 0, 0.5], ["Co", "1f", 0.5, 0.5, 0], ["Co", "2q", 0, 0, 0.3472], ["Co", "2r", 0, 0.5, 0.2056], ["Co", "4v", 0.5, 0.2553, 0.2614]], "relaxed_in": "r²SCAN", "starting_structure": "a calculated one from the Alexandria database"}, "ground_state": {"method": "r²SCAN", "program": "dft", "energy_above_hull_meV_per_atom": 49, "magnetic_order": "ferromagnetic"}, "notes_on_the_results": {"notes": ["The plasma frequency is 4.05 eV along a, 3.38 along b and 2.82 along c, with a root mean square of 3.45.", "The resistivity times λ is 14.2 × 10⁻¹⁶ Ω m² along a, 15.7 along b and 24.5 along c, with a harmonic mean of 17.2.", "The mean plasma frequency is 3.15 eV for the majority spin and 1.41 eV for the minority spin, which add in squares. In these sums the two spins have 0.14 and 0.64 states per eV and atom, with root-mean-square velocities of 6.05 and 1.29 × 10⁵ m/s. With one relaxation time, the current's spin polarisation is 67%, in favour of the majority spin."]}, "run_times": {"this_property": ["r²SCAN single point with band energies, 6 runs (12 atoms, 504 k-points, spin-polarised): from 24 s (bands at 270 k-points) to 1.7 min (bands at 320 k-points) on 16 vCPUs, summing to 6.1 min.", "BoltzTraP2, band interpolation and Boltzmann transport, 3 runs (12 atoms, 19 bands): from 13 s (90 irreducible k-points) to 14 s (540 irreducible k-points) on 4 vCPUs (AMD EPYC), summing to 41 s.", "Together these used 1.7 vCPU-hours."]}}